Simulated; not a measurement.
{"formula": "Mn2Al5", "space_group": "C2/m", "property": "magnetocrystalline anisotropy and orbital moments", "method": {"name": "r²SCAN with spin–orbit coupling, in the projected form, by second variation, summed by tetrahedra", "program": "dft", "known_error": "On 20 ferromagnetic metals in our tests, given their measured structures and orders, it had the measured easy direction for 16 and the anisotropy constant within a factor of two for 10, but another order can reverse its sign. r²SCAN has no unique form for spins that can tilt. On 60 random magnets with small cells, in the DFT code but with smearing, older PAW data and coarser k-meshes, the spin–orbit part in its multicollinear form, which we trust less, differed from the projected form's by a median of 21%, and had the other sign for 6. In the projected form, second variation came within 10% of self-consistent runs for 56 of the 58 of those that had both."}, "notes": ["These values belong to the calculated collinear order, which may well not be the real one, and another order would have others.", "In the calculated order, spins are opposed in all of the Mn–Mn pairs at 2.91 Å and in none at 3.77 Å. The real crystal's pattern can be another.", "An element's sites are numbered as they come in the structure.", "The remaining notes are on the crystal's structure and ground state.", "r²SCAN can give a metal moments that are too large, or that the real one lacks, and can choose the wrong order."], "caution": "The crystal's structure or ground state is in some doubt; see the notes after the results.", "structure": {"cell": {"a": 8.592, "b": 3.861, "c": 6.255, "beta": 101.15}, "sites": [["Mn", "4i", 0.2888, 0, 0.844], ["Al", "2a", 0, 0, 0], ["Al", "4i", 0.1448, 0, 0.428], ["Al", "4i", 0.4228, 0, 0.2661]], "relaxed_in": "r²SCAN", "starting_structure": "a calculated one from the Alexandria database"}, "values": {"anisotropy_constant_MJ_per_m3": 0.17, "anisotropy_energy_meV_per_magnetic_atom": 0.053, "easy_axis": "[1 0 0.08]", "hard_axis": "b", "direction_is_clear_of_the_k_point_error": true, "orbital_moments_μB": {"spins along [1 0 0.08]": {"Mn": 0.021}, "spins along [0.10 0 1]": {"Mn": 0.017}}}, "ground_state": {"method": "r²SCAN", "program": "dft", "energy_above_hull_meV_per_atom": 38, "magnetic_order": "antiferromagnetic"}, "notes_on_the_results": {"notes": ["Spin–orbit coupling is added to the collinear state by second variation. In r²SCAN the spin moments within atomic spheres are Mn ±3.11, Al1 ±0.04, Al2 ±0.04, Al3 ±0.03 μB.", "The easiest direction is [1 0 0.08]. Spins along [0.10 0 1] cost 0.053 meV per magnetic atom more, and along b, the hardest, 0.094. The barrier between the first two is K = 0.166 MJ/m³, to within about 0.005 from the k-points and how they are summed.", "In meV per magnetic atom, the energy along [0.10 0 1] less that along [1 0 0.08] is made of +0.0320 from spin–orbit coupling in second variation with smearing, +0.0007 from removing the smearing and +0.0199 from the dipolar fields between the atoms (without a sample's shape). Half the change in each element's spin–orbit energy is Mn +0.0334, Al −0.0017. That splits what two elements cause together equally between them, and would add up to the first part if second order were exact.", "Orbital moments are means over a site's atoms, projected on orthogonalised (Löwdin) atomic orbitals, in second variation, and positive where parallel to the atom's spin.", "The dipolar part is summed over the spin density of the run without spin–orbit coupling. It leaves out each atom's field on itself, taking an atom to be all the points that lie nearest to it. With touching spheres as the atoms, it would be +0.0194 meV per magnetic atom, in place of +0.0199.", "In its projected form, r²SCAN sees the spin density only along the direction that is being tested, so a tilt of the spins away from that direction has no exchange field.", "The finest k-mesh has 1,440 points. The directions' energies are summed on it by tetrahedra, which have no smearing but converge more slowly with the k-mesh. The density, the spin and orbital moments and the elements' shares have a Gaussian smearing of 0.1 eV. The PAW data and the cutoff, of 528 eV, are the defaults of the DFT code.", "The anisotropy is for 0 K, and includes the dipolar energy. We haven't tested the orbital moments against measurements. The anisotropy belongs to the distorted crystal, and can be quite different in space group R-3m, with which the relaxation began.", "The remaining notes are on the crystal's structure and ground state.", "The crystal's relaxation began in space group R-3m with 7 atoms in the primitive cell, and didn't keep that symmetry.", "Another structure of this formula, one built by analogy with a form of Co₂Al₅, in space group P6_3/mmc, lies 26 meV per atom below the crystal."]}, "run_times": {"this_property": ["r²SCAN single point (14 atoms, 180 k-points, spin-polarised): 13 s on 4 vCPUs (Intel Xeon).", "NumPy and SciPy, dipolar sum over the spin density: 4 s on 4 vCPUs (Intel Xeon).", "r²SCAN single point with force-theorem magnetic anisotropy, continued from the converged state (14 atoms, 180 k-points, 1,440-point k-mesh for the non-self-consistent bands, spin-polarised): 4.1 min on 4 vCPUs (Intel Xeon).", "Together these used 17 vCPU-minutes."]}}